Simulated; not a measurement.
{"material": "amorphous Nb₂Sr₂O₇ on 4H-SiC", "family": "amorphous insulators on GaN and silicon carbide", "design": {"channel": "4H-SiC", "host": "Sr", "guest": "Nb", "share": 0.5, "nitrogen": 0}, "what": "one cell of amorphous Nb₂Sr₂O₇", "formula": "Nb18Sr18O63", "method": "Quenched from the melt with the learned potential PET-MAD, which also gave the vibrations, and relaxed with its cell in r²SCAN (our DFT code). The gap with vibrations is from one snapshot, so its difference from the gap at rest is noisy. A gap is at Γ. It passes over one filled level for every 20 anions, and up to as many empty ones that are spread over fewer than ten atoms. The number of empty levels that are passed over is 2 in r²SCAN, 0 in HSE06, and in dielectric-dependent PBE0 0 at rest and 1 in the snapshot. So those four gaps may not all end on the same level. With no empty level passed over in each, and the same filled ones, the gaps would be 4.04, 5.13, 6.39 and 6.04 eV. Our DFT code is version 0.2.0, and VASP is version 6.6.1, in our patched build r10. PET-MAD gives forces in two ways, as the gradient of its energy and by a quicker direct prediction, which needn't agree with it. This cell was quenched with the gradient, and the glasses in the method's own check against measurements with the direct forces. The optical permittivity is from r²SCAN in VASP.", "check_against_measurements": {"summary": "Barriers for holes were compared with 18 photoemission values from three groups, mostly of simple oxides on GaN. A change of insulator within one group's values was 0.63 eV off, against 1.03 eV for predicting no change, but among the metal oxides alone it was hardly better than predicting no change. Barriers for electrons failed the same check (1.6 eV off, no better than no change), and oxynitrides, the interface's own dipole and the other properties are unchecked.", "properties": {"barrier for holes": {"bar": "missed, with an error in a change of 0.63 eV, where 0.5 was allowed and predicting no change gives 1.03", "least_change_taken_as_resolved": "0.65 eV"}}, "failed": {"barrier for electrons": "an error in a change of 1.63 eV, against a bar of 0.50 and 1.60 for predicting no change"}}, "known_limit": "Against 12 measured cases on GaN and SiC, ten of this method's conduction edges were within about 0.8 eV, as often high as low. MgO's was about 3 eV too low, and that of an oxide of Al and Ti 1.5 eV too high. So a change in the barrier for electrons between insulators was no better than predicting none.", "caveats": ["By our own rule, a cell is partly crystallised if its cations' strongest Bragg peak is over half a perfect crystal's. Glassy ones have 0.15 to 0.4 of it, and some lie between.", "The hybrid's gaps of these glasses can miss those of real films by about 2 eV either way. Silica's is 9.9 eV against a measured 8.9 (Afanas'ev and Stesmans, 2000), and MgO's barriers on GaN are 2.3 eV for holes and 0.1 for electrons, against a measured 1.2 and 2.8 (Supardan and colleagues, 2019)."], "quench_ps": 13.8, "partly_crystallised": false, "density_g_cm3": 4.132, "optical_permittivity_zz": 3.307, "gap_ev": {"r2scan": 4.169, "hse06": 5.128, "dielectric_dependent_pbe0": 6.389, "dielectric_dependent_pbe0_with_vibrations": 6.229}, "cations": {"Nb": {"anions_around": 5.167, "median_bond_angstrom": 1.902}, "Sr": {"anions_around": 6.278, "median_bond_angstrom": 2.535}}, "largest_force_left_ev_angstrom": 0.051, "structure_from_learned_potential": {"lattice_angstrom": [[11.984, 0.0, 0.0], [0.0, 11.984, 0.0], [0.0, 0.0, 11.984]], "sites_fractional": [["Sr", 0.574, 0.1295, 0.698], ["Sr", 0.2156, 0.6783, 0.8309], ["O", 0.3718, 0.1816, 0.6432], ["Nb", 0.6381, 0.1843, 0.412], ["Nb", 0.3964, 0.1842, 0.9583], ["O", 0.1621, 0.9386, 0.4119], ["Sr", 0.6882, 0.1541, 0.0387], ["Nb", 0.6643, 0.5839, 0.7751], ["O", 0.6085, 0.2618, 0.539], ["O", 0.9748, 0.0032, 0.3072], ["Sr", 0.7563, 0.611, 0.0577], ["O", 0.4237, 0.5756, 0.3192], ["O", 0.0131, 0.751, 0.8093], ["Nb", 0.1676, 0.8814, 0.2579], ["O", 0.3247, 0.5023, 0.5315], ["O", 0.1009, 0.968, 0.9136], ["O", 0.9635, 0.9888, 0.5417], ["Sr", 0.8813, 0.8277, 0.349], ["O", 0.2967, 0.8068, 0.249], ["O", 0.3461, 0.0401, 0.0465], ["Nb", 0.6914, 0.8737, 0.1351], ["Sr", 0.943, 0.9799, 0.04], ["O", 0.7839, 0.21, 0.7199], ["O", 0.9821, 0.3739, 0.6035], ["O", 0.2396, 0.4807, 0.8553], ["O", 0.2331, 0.996, 0.6624], ["O", 0.1573, 0.5449, 0.3417], ["O", 0.7119, 0.9514, 0.0007], ["Nb", 0.2738, 0.4185, 0.9955], ["O", 0.3504, 0.5184, 0.0807], ["Sr", 0.7725, 0.3825, 0.5942], ["O", 0.6903, 0.8918, 0.3059], ["Nb", 0.063, 0.3934, 0.7302], ["O", 0.0567, 0.775, 0.2546], ["Nb", 0.9248, 0.6268, 0.8277], ["Sr", 0.3459, 0.013, 0.4826], ["Sr", 0.1834, 0.1984, 0.2008], ["Sr", 0.9452, 0.3472, 0.0377], ["O", 0.8109, 0.2787, 0.1878], ["Nb", 0.0552, 0.057, 0.4446], ["O", 0.8686, 0.1712, 0.9495], ["O", 0.6376, 0.5242, 0.9087], ["Sr", 0.3867, 0.4006, 0.7039], ["Sr", 0.1271, 0.3349, 0.4702], ["Nb", 0.4428, 0.0542, 0.1998], ["Sr", 0.0668, 0.5912, 0.1656], ["O", 0.4985, 0.1789, 0.12], ["O", 0.1955, 0.3229, 0.6787], ["O", 0.0577, 0.1424, 0.7347], ["O", 0.2993, 0.3544, 0.3287], ["O", 0.3626, 0.7288, 0.6813], ["O", 0.879, 0.0031, 0.7987], ["O", 0.1691, 0.1439, 0.5184], ["O", 0.5848, 0.4983, 0.6698], ["O", 0.1446, 0.9731, 0.1317], ["O", 0.648, 0.4902, 0.1862], ["Sr", 0.4909, 0.653, 0.5399], ["Nb", 0.6229, 0.8992, 0.4496], ["O", 0.9774, 0.3268, 0.838], ["O", 0.6367, 0.0376, 0.5226], ["Sr", 0.4727, 0.3843, 0.1996], ["O", 0.438, 0.7224, 0.9125], ["O", 0.7923, 0.1698, 0.3933], ["O", 0.3077, 0.0529, 0.2769], ["O", 0.4789, 0.849, 0.463], ["O", 0.5341, 0.1537, 0.899], ["O", 0.8322, 0.8066, 0.1465], ["O", 0.3107, 0.89, 0.8477], ["O", 0.5196, 0.9274, 0.1632], ["O", 0.7098, 0.7958, 0.5155], ["O", 0.6195, 0.7463, 0.0967], ["O", 0.3968, 0.3338, 0.8998], ["O", 0.9962, 0.1704, 0.1406], ["O", 0.8166, 0.5391, 0.728], ["O", 0.0535, 0.5486, 0.7444], ["O", 0.9486, 0.5674, 0.9662], ["O", 0.7953, 0.0485, 0.1811], ["Nb", 0.4439, 0.8083, 0.7872], ["Nb", 0.2297, 0.1423, 0.6987], ["O", 0.2816, 0.1403, 0.8544], ["O", 0.6228, 0.2984, 0.307], ["O", 0.0195, 0.2004, 0.3658], ["O", 0.3135, 0.2757, 0.0751], ["Nb", 0.8919, 0.1466, 0.2539], ["O", 0.7859, 0.6994, 0.8625], ["Nb", 0.7606, 0.4187, 0.2621], ["Nb", 0.9043, 0.1571, 0.7985], ["Sr", 0.4207, 0.711, 0.1188], ["Nb", 0.2314, 0.9301, 0.9797], ["O", 0.1341, 0.4128, 0.0672], ["O", 0.5918, 0.7208, 0.7365], ["O", 0.5213, 0.0864, 0.3416], ["O", 0.5324, 0.9364, 0.7566], ["Nb", 0.301, 0.5036, 0.3775], ["O", 0.777, 0.4563, 0.4073], ["O", 0.2207, 0.7821, 0.0221], ["Sr", 0.7181, 0.879, 0.8058], ["Sr", 0.0492, 0.9283, 0.7196], ["O", 0.8796, 0.4954, 0.1877]]}, "structure_after_r2scan": {"lattice_angstrom": [[11.768, -0.34, -0.127], [-0.34, 11.936, 0.179], [-0.127, 0.179, 12.194]], "sites_fractional": [["Sr", 0.5705, 0.1324, 0.6892], ["Sr", 0.2002, 0.6648, 0.8391], ["O", 0.3711, 0.1971, 0.6292], ["Nb", 0.634, 0.1887, 0.4025], ["Nb", 0.3818, 0.1827, 0.9367], ["O", 0.1706, 0.9532, 0.4118], ["Sr", 0.673, 0.1347, 0.0262], ["Nb", 0.6573, 0.5767, 0.8084], ["O", 0.6146, 0.2637, 0.5286], ["O", 0.9805, 0.0026, 0.3022], ["Sr", 0.7737, 0.6252, 0.0777], ["O", 0.41, 0.5682, 0.2752], ["O", 0.0102, 0.7523, 0.8025], ["Nb", 0.1756, 0.889, 0.2622], ["O", 0.3778, 0.5009, 0.5135], ["O", 0.0948, 0.9609, 0.9129], ["O", 0.9629, 0.9753, 0.5296], ["Sr", 0.8878, 0.8259, 0.358], ["O", 0.3061, 0.8246, 0.2432], ["O", 0.3403, 0.0294, 0.0302], ["Nb", 0.6942, 0.8758, 0.147], ["Sr", 0.9403, 0.9859, 0.0378], ["O", 0.7757, 0.2136, 0.7239], ["O", 0.9595, 0.3701, 0.6346], ["O", 0.2141, 0.4556, 0.8483], ["O", 0.2231, 0.0084, 0.639], ["O", 0.1701, 0.485, 0.3442], ["O", 0.716, 0.937, 0.0029], ["Nb", 0.2691, 0.4077, 0.9886], ["O", 0.3639, 0.5162, 0.0466], ["Sr", 0.7582, 0.3944, 0.608], ["O", 0.6899, 0.8849, 0.3185], ["Nb", 0.0707, 0.3934, 0.7402], ["O", 0.0713, 0.7683, 0.2844], ["Nb", 0.9228, 0.6247, 0.8348], ["Sr", 0.3591, 0.0312, 0.472], ["Sr", 0.186, 0.2375, 0.2199], ["Sr", 0.9486, 0.3494, 0.0371], ["O", 0.8168, 0.281, 0.1868], ["Nb", 0.0553, 0.0568, 0.4384], ["O", 0.8583, 0.1686, 0.9449], ["O", 0.6361, 0.5157, 0.9445], ["Sr", 0.3872, 0.3989, 0.6955], ["Sr", 0.0505, 0.3609, 0.4661], ["Nb", 0.4341, 0.0654, 0.1835], ["Sr", 0.096, 0.5939, 0.1763], ["O", 0.4894, 0.1934, 0.1055], ["O", 0.1882, 0.34, 0.6537], ["O", 0.0531, 0.149, 0.7213], ["O", 0.3555, 0.3379, 0.3134], ["O", 0.3604, 0.7016, 0.7183], ["O", 0.8747, 0.0071, 0.7961], ["O", 0.1601, 0.1698, 0.5037], ["O", 0.5832, 0.4885, 0.6984], ["O", 0.133, 0.9445, 0.1218], ["O", 0.6814, 0.5129, 0.2237], ["Sr", 0.4973, 0.6646, 0.5777], ["Nb", 0.6153, 0.8961, 0.4543], ["O", 0.0017, 0.3105, 0.8533], ["O", 0.6044, 0.0408, 0.5113], ["Sr", 0.5032, 0.405, 0.1732], ["O", 0.4729, 0.7832, 0.9395], ["O", 0.782, 0.1506, 0.3808], ["O", 0.2915, 0.0583, 0.2549], ["O", 0.4677, 0.8422, 0.4596], ["O", 0.5206, 0.1457, 0.8852], ["O", 0.8392, 0.8146, 0.1602], ["O", 0.2875, 0.8768, 0.8403], ["O", 0.5369, 0.9592, 0.1545], ["O", 0.6895, 0.7976, 0.5411], ["O", 0.6199, 0.7407, 0.1288], ["O", 0.4008, 0.3383, 0.8987], ["O", 0.9999, 0.1718, 0.1383], ["O", 0.8057, 0.5359, 0.7489], ["O", 0.0425, 0.5481, 0.7483], ["O", 0.9614, 0.5682, 0.9712], ["O", 0.7906, 0.0433, 0.1761], ["Nb", 0.4326, 0.8185, 0.8012], ["Nb", 0.2184, 0.1562, 0.6669], ["O", 0.2731, 0.1513, 0.827], ["O", 0.6375, 0.3091, 0.3007], ["O", 0.0078, 0.2009, 0.3586], ["O", 0.2837, 0.256, 0.0507], ["Nb", 0.8903, 0.1464, 0.2458], ["O", 0.786, 0.6945, 0.8788], ["Nb", 0.7883, 0.4169, 0.2734], ["Nb", 0.9007, 0.1628, 0.7978], ["Sr", 0.417, 0.7127, 0.1211], ["Nb", 0.2205, 0.9135, 0.9821], ["O", 0.1437, 0.4167, 0.0827], ["O", 0.5847, 0.7083, 0.7647], ["O", 0.506, 0.1051, 0.3257], ["O", 0.5276, 0.9317, 0.7367], ["Nb", 0.3279, 0.4758, 0.3691], ["O", 0.8397, 0.427, 0.4167], ["O", 0.2132, 0.76, 0.0225], ["Sr", 0.7121, 0.8717, 0.8165], ["Sr", 0.0447, 0.9344, 0.7195], ["O", 0.9071, 0.4933, 0.1931]]}, "run_times": ["r²SCAN and HSE06 on the channel's crystal in our DFT code (8 atoms): 8 s on 16 vCPUs (Intel Xeon).", "melt and quench of the insulator on the channel with PET-MAD, 10 runs (268 atoms): 671 to 1,529 s each on 16 vCPUs (AMD EPYC, Intel Xeon).", "r²SCAN relaxation of the stack in our DFT code, 10 runs (364 atoms): 271 to 565 s each on 16 vCPUs (AMD EPYC, Intel Xeon).", "melt, quench and vibrations of the glass with PET-MAD, on its energy's gradient, 6 runs (99 atoms): 1,878 to 2,005 s each on 4 vCPUs (Intel Xeon).", "r²SCAN relaxation of the glass in our DFT code, 6 runs (99 atoms): 214 to 676 s each on 16 vCPUs (AMD EPYC).", "levels of the glass in our DFT code, once with HSE06 and twice with dielectric-dependent PBE0, 6 runs (99 atoms): 211 to 441 s each on 16 vCPUs (AMD EPYC, Intel Xeon)."]}